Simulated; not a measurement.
{"formula": "Sr2Pd5Zn4", "space_group": "Fmmm", "property": "relaxed structure and formation energy", "method": {"name": "r²SCAN", "program": "dft", "known_error": "On alloys and other crystals with few anions or none in our tests, it missed measured formation enthalpies by 0.05 eV per atom and volumes by 1.5% on average. Its competing phases and elements may have used any of our builds. Put on one zero, their energies agreed within 0.13 meV per atom in nine of ten, but about one magnetic run in fifty ended in another state."}, "notes": ["A learned potential took the relaxation's first steps, and DFT finished it. No distortion of lower symmetry was looked for, except any that an order of spins or orbitals brings, so the crystal may be unstable against one.", "The hull is built from a list of measured and predicted phases of these elements, in the same method. Most of those were relaxed by a learned potential and then loosely by DFT, which in a few left the potential's cell as it was.", "In our tests the cohesive energies of 22 transition metals missed by 0.4 eV per atom on average, and a compound carries its elements' errors in proportion.", "The states at the Fermi level are averaged over about 0.1 eV.", "A label such as Pd1 counts that element's sites, in the structure's order.", "The formation energy is relative to fcc Sr (ferromagnetic in r²SCAN, unlike the real metal; the moments lower that metal by about 8 meV per Sr atom), fcc Pd (ferromagnetic in r²SCAN, unlike the real metal; the moments lower that metal by about 10 meV per Pd atom) and hcp Zn.", "Our list of phases has no other structure of this formula, so none was compared."], "values": {"formation_energy_eV_per_atom": -0.611, "energy_above_hull_meV_per_atom": 34, "cohesive_energy_eV_per_atom": 3.34, "band_gap_eV": 0.0, "states_at_fermi_level_per_eV_per_atom": 0.35, "unenhanced_sommerfeld_coefficient_mJ_per_K2_per_mol_of_atoms": 0.83, "density_g_per_cm3": 7.51, "volume_Å3_per_atom": 19.48, "magnetic_order": "none", "dimensions_of_bonding": 3, "is_polar": false, "nearest_neighbours_Å": {"Pd–Zn": 2.5, "Sr–Zn": 3.28}, "neighbours": {"Sr": "8 Zn (4 at 3.28, 2 at 3.31 and 2 at 3.96 Å), 10 Pd (4 at 3.35, 4 at 3.48 and 2 at 3.52 Å) and 1 Sr at 4.04 Å", "Pd1": "4 Zn at 2.51 Å, 4 Pd at 2.84 Å and 4 Sr at 3.52 Å [icosahedron]", "Pd2": "4 Zn at 2.58 Å, 4 Pd (2 at 2.84 and 2 at 2.88 Å) and 4 Sr at 3.48 Å", "Pd3": "4 Zn at 2.50 Å, 2 Pd at 2.88 Å and 4 Sr at 3.35 Å", "Zn": "5 Pd (2 at 2.50, 1 at 2.51 and 2 at 2.58 Å), 3 Zn (1 at 3.15 and 2 at 3.36 Å) and 4 Sr (2 at 3.28, 1 at 3.31 and 1 at 3.96 Å) [1 more Zn at 3.91 Å]"}, "lowest_mixture_of_other_formulas": [{"formula": "SrPd3Zn2", "space_group": "P6/mmm", "share_of_atoms": 0.727, "formation_energy_eV_per_atom": -0.676, "structure_is_from": "Alexandria"}, {"formula": "SrPd2Zn3", "space_group": "P6/mmm", "share_of_atoms": 0.182, "formation_energy_eV_per_atom": -0.558, "structure_is_from": "OQMD"}, {"formula": "SrPdZn", "space_group": "P6_3/mmc", "share_of_atoms": 0.091, "formation_energy_eV_per_atom": -0.573, "structure_is_from": "Alexandria"}], "energy_above_that_mixture_meV_per_atom": 34}, "structure": {"cell": {"a": 5.759, "b": 9.778, "c": 15.22}, "sites": [["Sr", "8i", 0, 0, 0.3673], ["Pd", "4a", 0, 0, 0], ["Pd", "8e", 0.25, 0.25, 0], ["Pd", "8f", 0.25, 0.25, 0.25], ["Zn", "16m", 0, 0.1611, 0.1283]], "relaxed_in": "r²SCAN", "before_relaxation": {"source": "a calculated one from the Alexandria database", "space_group": "Fmmm", "cell": {"a": 5.802, "b": 9.802, "c": 15.548}, "sites": [["Sr", "8i", 0, 0, 0.3686], ["Pd", "4a", 0, 0, 0], ["Pd", "8e", 0.25, 0.25, 0], ["Pd", "8f", 0.25, 0.25, 0.25], ["Zn", "16m", 0, 0.1615, 0.1282]]}}, "notes_on_the_results": {"notes": ["The relaxed crystal is itself among the listed phases, one from Alexandria.", "No lower state came from starting with parallel spins."]}, "run_times": {"relaxation_and_ground_state": ["The learned potential PET-MAD, first guess at the structure, which DFT may not use (11 atoms): 12 s on 4 vCPUs (AMD EPYC).", "r²SCAN single point, 5 runs (11 atoms): from 12 s (144 k-points, light settings) to 30 s (448 k-points) on 4 vCPUs (AMD EPYC), summing to 94 s.", "r²SCAN relaxation (11 atoms, 192 k-points, 5 steps): 14 s on 16 vCPUs (AMD EPYC).", "r²SCAN single point with band energies (11 atoms, 245 k-points, bands at 198 k-points): 20 s on 16 vCPUs (AMD EPYC).", "Together these used 16 vCPU-minutes."]}}